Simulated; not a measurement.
{"formula": "AgCu3F9", "space_group": "P2_1/m", "property": "surface energy and work function", "of": {"face": "(0 0 1)", "termination": "2 F, with Ag at 0.37 Å beneath it as cut"}, "method": {"name": "r²SCAN on a slab", "program": "dft", "known_error": "In our r²SCAN tests on four faces of Fe and Ni, work functions were 0.25 to 1.0 eV too low, and Fe's mean surface energy matched measurement; other magnets' are untested."}, "notes": ["The slab was started in the crystal's magnetic order, and no other was tried at the face.", "The surface stress is rough: in our test on one face of a metal, it went from 0.8 to 1.9 N/m with the mesh and the thickness.", "The moments are sizes, for each element's outermost atoms, however deep those lie. Each is within a sphere whose radius is about 0.4 of its atom's shortest bond, so a change in that bond at the face changes the value by that alone.", "The cut breaks 15.2 Ag–F (2.41 to 2.45 Å) and 10.1 Cu–F (1.96 Å) bonds per nm², for the two new faces together.", "The slab is bare and stoichiometric. A learned potential (PET-OMat) chose its cut and starting positions, from which r²SCAN relaxed it. A reconstruction may have been missed, and no other thickness was tried.", "The remaining notes are on the crystal's structure and ground state.", "A non-collinear magnetic order, of which none was calculated, may be lower.", "Without a U, r²SCAN can turn an insulating oxide or halide with moments into a metal.", "r²SCAN can give a metal moments that are too large, or that the real one lacks, and can choose the wrong order."], "caution": "The crystal's structure or ground state is in some doubt; see the notes after the results.", "structure": {"cell": {"a": 5.288, "b": 7.487, "c": 7.912, "beta": 94.61}, "sites": [["Ag", "2e", 0.0322, 0.25, 0.4247], ["Cu", "2a", 0, 0, 0], ["Cu", "4f", 0.4661, 0.003, 0.6882], ["F", "2e", 0.0888, 0.25, 0.9907], ["F", "2e", 0.359, 0.25, 0.6618], ["F", "2e", 0.4408, 0.25, 0.3053], ["F", "4f", 0.1601, 0.5482, 0.7956], ["F", "4f", 0.2704, 0.5439, 0.4719], ["F", "4f", 0.3133, 0.5504, 0.1235]], "relaxed_in": "r²SCAN", "starting_structure": "a calculated one from the Alexandria database", "slab": {"atoms": 52, "thickness_A": 15.8, "surface_cell": {"a": 5.29, "b": 7.49, "gamma": 90.0}}}, "values": {"surface_energy_J_per_m2": 0.62, "work_function_eV": 7.63, "tensile_surface_stress_averaged_over_directions_N_per_m": 0.3, "outer_atoms_move_out_from_slab_middle_A": {"F": -0.1}, "moment_within_spheres_of_topmost_atoms_μB": {"Cu": 0.8}, "their_moment_within_spheres_in_the_crystal_μB": {"Cu": 1.0}}, "ground_state": {"method": "r²SCAN", "program": "dft", "energy_above_hull_meV_per_atom": 9, "magnetic_order": "ferrimagnetic", "kind_of_order_is_decided_in_this_method": false}, "notes_on_the_results": {"notes": ["Another cut of this face gives 0.5 J/m², as the mean of its two sides.", "The remaining notes are on the crystal's structure and ground state.", "The magnetic order is undecided, since the lowest states are too close to rank with confidence."]}, "run_times": {"this_property": ["The learned potential PET-OMat, first guess at the structure, which DFT may not use (26 atoms): 15 s on 4 vCPUs (AMD EPYC).", "The learned potential PET-OMat, screening and relaxations of candidate slabs, 4 runs: from 73 s (at most 96 atoms, 1 face) to 3.6 min (at most 96 atoms, 10 faces) on 16 vCPUs, summing to 9.6 min.", "r²SCAN relaxation in a fixed cell, 5 runs (spin-polarised, cell with vacuum): from 4.2 min (52 atoms, 35 k-points, 7 steps) to 11 min (52 atoms, 35 k-points, 8 steps) on 16 vCPUs (Intel Xeon), summing to 38 min.", "r²SCAN single point, 8 runs (spin-polarised): from 71 s (26 atoms, 792 k-points) to 15 min (52 atoms, 77 k-points, cell with vacuum) on 16 vCPUs, summing to 44 min.", "Together these used 24 vCPU-hours.", "These runs were for 5 cuts of its faces together."]}}